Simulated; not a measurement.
{"formula": "YAuIn5", "space_group": "P4/mmm", "property": "electric field gradients and quadrupole couplings", "method": {"name": "r²SCAN", "program": "dft", "known_error": "These runs use's own PAW data, which differ from the ground state's."}, "notes": ["The gradients are for atoms at rest. Vzz is the tensor's principal value of largest size. A coupling is the size of eQVzz/h, for the isotope's tabulated quadrupole moment Q (Stone, IAEA, INDC(NDS)-0833, 2021). A site's number counts its element's sites in the structure's order.", "Spin–orbit coupling is left out, which can move the gradients at and beside Au and In. In our tests it moved some heavy elements' by next to nothing, and Bi's in Bi₂Se₃ by over half."], "caution": "Some of these results are doubtful; see the notes after them.", "values": {"sites": {"Y": {"Vzz_1e21_V_per_m2": null}, "Au": {"Vzz_1e21_V_per_m2": 2.99, "asymmetry": 0.0, "Vzz_axis": "along c", "isotope": "197Au", "quadrupole_coupling_size_MHz": 39.5, "highest_NQR_line_MHz": 19.7}, "In1": {"Vzz_1e21_V_per_m2": 8.34, "asymmetry": 0.0, "isotope": "115In", "quadrupole_coupling_size_MHz": 156, "highest_NQR_line_MHz": 26.0}, "In2": {"Vzz_1e21_V_per_m2": 14.6, "asymmetry": 0.07, "isotope": "115In", "quadrupole_coupling_size_MHz": 272, "highest_NQR_line_MHz": 45.3}}}, "structure": {"cell": {"a": 4.762, "c": 7.535}, "sites": [["Y", "1a", 0, 0, 0], ["Au", "1b", 0, 0, 0.5], ["In", "1c", 0.5, 0.5, 0], ["In", "4i", 0, 0.5, 0.2911]], "relaxed_in": "r²SCAN", "starting_structure": "a calculated one from the Alexandria database"}, "ground_state": {"method": "r²SCAN", "program": "dft", "energy_above_hull_meV_per_atom": 67, "magnetic_order": "none"}, "notes_on_the_results": {"notes": ["In 10²¹ V/m², Vzz comes out as +0.03 (asymmetry 0.00) at Y. That isn't given as a value, since it changes much with the k-points.", "At Au, a coarser mesh of k-points changes the gradient by 12%.", "By Löwdin's projections in the DFT code, Au's d orbitals hold 9.59 electrons, and dxy + dx²−y² − (dxz + dyz)/2 − dz² is −0.01, with z along the axis of Vzz. These counts move charge from anions to cations, so they compare only between sites with like neighbours, and to about 0.03 electron. A positive imbalance makes Vzz more positive, but uneven p orbitals, which aren't counted, often outweigh it.", "The gradient at Au is less sure than the known error says. Those of linear gold(I) were 11 to 38% too small, and those of square-planar gold(III) up to 1.9 mm/s off, most of all where the measured one is near zero.", "At In1 and In2, a coarser mesh of k-points may change the gradient by up to a quarter, or by 0.04 × 10²¹ V/m² where it is small."]}, "run_times": {"this_property": ["r²SCAN single point with electric field gradients (7 atoms, 2,268 k-points): 30 s on 4 vCPUs (Intel Xeon).", "r²SCAN single point with electric field gradients on a coarser k-mesh as a check (7 atoms, 1,210 k-points): 25 s on 4 vCPUs (Intel Xeon).", "r²SCAN single point (7 atoms, 512 k-points): 16 s on 4 vCPUs (Intel Xeon).", "Together these used 4.7 vCPU-minutes."]}}